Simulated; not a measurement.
{"formula": "CaIrGe2Si", "space_group": "I4mm", "property": "plasma frequency and Fermi velocity", "method": {"name": "r²SCAN", "program": "The DFT code and BoltzTraP2 26.3.1", "known_error": "In our tests on 28 metals, its plasma frequencies missed the measured ones by 13% in the median and were mostly too high, most of all in the magnets Fe and FeSn, at 1.7 and 2.6 times the measured."}, "notes": ["BoltzTraP2 interpolated the bands from 528 irreducible k-points. The sums over the Fermi surface are at 300 K, without spin–orbit coupling. The plasma frequency is Drude's, unscreened. All electrons are taken to have one mean free path λ, which isn't calculated. Correlations that make electrons heavier are left out."], "structure": {"cell": {"a": 4.37, "c": 9.812}, "sites": [["Ca", "2a", 0, 0, 0], ["Ir", "2a", 0, 0, 0.3592], ["Ge", "4b", 0, 0.5, 0.2444], ["Si", "2a", 0, 0, 0.5915]], "relaxed_in": "r²SCAN", "starting_structure": "a calculated one from the Open Quantum Materials Database"}, "values": {"plasma_frequency_eV": 4.5, "rms_fermi_velocity_1e5_m_per_s": 6.66, "resistivity_times_mean_free_path_1e-16_ohm_m2": 17.1, "lowest_plasma_frequency_eV": 4.09, "highest_plasma_frequency_eV": 5.22, "resistivity_times_mean_free_path_along_best_axis_1e-16_ohm_m2": 12.3, "resistivity_times_mean_free_path_along_worst_axis_1e-16_ohm_m2": 21.2}, "ground_state": {"method": "r²SCAN", "program": "dft", "energy_above_hull_meV_per_atom": 121, "magnetic_order": "none"}, "notes_on_the_results": {"notes": ["The plasma frequency is 4.09 eV in the ab plane and 5.22 along c, with a root mean square of 4.50. On their own k-mesh, these sums have 0.33 states per eV and atom at the Fermi level.", "The resistivity times λ is 21.2 × 10⁻¹⁶ Ω m² in the ab plane and 12.3 along c, with a harmonic mean of 17.1."]}, "run_times": {"this_property": ["r²SCAN single point with band energies, 4 runs (5 atoms, 512 k-points): from 15 s (bands at 89 k-points) to 26 s (bands at 320 k-points) on 4 vCPUs (AMD EPYC), summing to 81 s.", "r²SCAN single point with band energies (5 atoms, 512 k-points, bands at 528 k-points): 9 s on 16 vCPUs (AMD EPYC).", "BoltzTraP2, band interpolation and Boltzmann transport, 3 runs (5 atoms, 4 bands): from 7 s (89 irreducible k-points) to 10 s (528 irreducible k-points) on 4 vCPUs (Intel Xeon), summing to 25 s.", "Together these used 9.5 vCPU-minutes."]}}